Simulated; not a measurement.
{"formula": "AlSe", "space_group": "C2/m", "property": "band gap", "method": {"name": "HSE06, without phonons or spin–orbit coupling, but for the values that name the coupling", "program": "dft", "known_error": "In our tests on 150 semiconductors to which it gave 1 to 4 eV, HSE06 missed the measured gap by 0.3 eV on average, and was up to about 1 eV too narrow in ionic ones."}, "notes": ["HSE06's band edges were sought on its k-mesh, at points where the ground state's bands lie at or near their edges, and where its own levels pointed to a narrower gap. So a place that symmetry doesn't fix is usually taken from those bands, and is only rough.", "Coordinates of k are in the reciprocal axes of the conventional cell."], "caution": "The crystal's structure or ground state is in some doubt; see the notes after the results.", "values": {"band_gap_eV": 1.98, "gap_type": "indirect", "valence_top_at": "zone-boundary point k = (1, 0, 0)", "conduction_bottom_at": "near k = (0.05, 0, 0.24)", "least_direct_gap_eV": 2.84, "least_direct_gap_at": "zone-boundary point k = (1, 0, 0)", "band_gap_with_spin_orbit_eV": 1.97}, "structure": {"cell": {"a": 10.19, "b": 3.758, "c": 5.689, "beta": 105.99}, "sites": [["Al", "4i", 0.1154, 0, 0.4487], ["Se", "4i", 0.33, 0, 0.7854]], "relaxed_in": "r²SCAN+rVV10", "starting_structure": "a calculated one from the Alexandria database"}, "ground_state": {"method": "r²SCAN+rVV10", "program": "dft", "energy_above_hull_meV_per_atom": 71, "band_gap_eV": 1.51, "magnetic_order": "none"}, "notes_on_the_results": {"notes": ["The gap with spin–orbit coupling is HSE06's, less the 0.01 eV that the coupling takes from the gap in r²SCAN on this structure.", "The remaining notes are on the crystal's structure and ground state.", "The crystal's relaxation moved far from the starting structure.", "Another structure of this formula, one built by analogy with a form of GaSe, in space group R3m, lies 59 meV per atom below the crystal."]}, "run_times": {"this_property": ["HSE06 single point with band energies (4 atoms, 100 k-points, bands at 3 k-points): 8 s on 16 vCPUs (AMD EPYC).", "r²SCAN single point, 2 runs (4 atoms): 5 s (100 k-points) and 7 s (392 k-points) on 4 vCPUs (AMD EPYC).", "r²SCAN single point with band energies, 2 runs (4 atoms, 100 k-points): 6 s (bands at 16 k-points) and 7 s (bands at 165 k-points) on 4 vCPUs (AMD EPYC).", "r²SCAN+SOC single point with band energies (4 atoms, 100 k-points, with a search for the band edges over many further k-points): 6 s on 16 vCPUs (AMD EPYC).", "Together these used 5.4 vCPU-minutes.", "Of these, the runs added for a study of the band edges with spin–orbit coupling (methods run: r²SCAN, r²SCAN+SOC) used 3.3 vCPU-minutes.", "A calculation may also rest on runs that weren't added for it."]}}